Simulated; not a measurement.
{"series": "Single H atoms in oxygen vacancies in amorphous Ga–Sn oxide (Ga:Sn = 1:1)", "what_changes": "the site, named by the metals about the O that was taken out", "about": "These values are gathered from the members' own records, and the series may have further members that aren't given here. A pair of members is compared in the methods that have both. The methods disagree on it if two put it in opposite orders, each by more than any stated margin, and it's otherwise too close to tell if one is within that margin. Signs are counted likewise. A percentage is null where the mean size is within the margin. Agreement between methods doesn't show that they're right.", "quantities": [{"quantity": "the level (+1/−1) from the conduction edge, in eV", "methods_and_checks": ["Plane-wave PAW DFT, in periodic amorphous cells of 52 to 72 metal atoms that a learned potential quenched and r²SCAN relaxed. r²SCAN found the structures, and the hybrids are single points there. DD-PBE0 has 1/ε∞ of exact exchange, and HISS is a double range-separated hybrid. \"HSE06, relaxed\" is no single point, but has each structure converged again in HSE06. At each charge DFT relaxed starting structures about the site, and for a full shell that stayed there a learned potential proposed more. The lowest form at the site was taken, which needn't be the lowest in the cell. Where hops were searched, it then settled, step by step, into any lower minimum that it reaches with its electrons kept, either over less than 0.2 eV or, if that minimum is no hop away, by a way no higher than its lowest hop. Values are for the settled form unless they say otherwise. Only forms with the H on metal were searched, and a hydroxyl beside trapped electrons may lie lower, as one did by 1.1 eV in r²SCAN in a cell of amorphous SnO₂. Further electrons count as the defect's if a metal within 4.2 Å of the H has a good share of them, so their trap may be a new bond beside it. Some starts at −1 moved metals, an O or the H by 1 to 3 Å to make room for one, and how fast such a form arises is unknown. The learned potential followed up only the first round of those starts, and only where that gave a new or lower form. A formation energy has the Fermi level at the conduction edge, counts O from ½O₂ and H from ½H₂ at rest, and has Kumagai and Oba's correction for a charge's images. A level (q/q′) is the Fermi level at which those charges tie. Levels are counted from the same method's conduction edge in the perfect cell, with its atoms at rest, so a negative one is in the gap and a positive one in the band. A site that has no such form, as one that traps nothing, has no value. A random sample of defects was repeated, across some tens of amorphous oxides of In or Sn with various other cations. From each method's conduction edge, 136 levels lay on average 0.53 eV higher in r²SCAN than in the RPA with G₀W₀'s edge, and 0.38 higher in HSE06 (20 and 14% of G₀W₀'s gap). DD-PBE0's and HISS's differed from the RPA's by 2 and 4% of it (root mean squares), though their gaps are 19 and 23% wider. None of those was a one-electron level, or that of a hydroxyl's own search. Shallow forms may ionise in a larger cell. Nothing that this method gives for defects in this film has been checked against measurements. Against six measured amorphous oxides with Sn or Mg, HSE06's gaps were on average 31% too narrow, and HISS's and DD-PBE0's 12 and 15% off (root mean squares). What follows is of the same method in oxides of In, Ga and Zn alone. We found no measured thermodynamic level or formation energy of this defect in an amorphous film, so those and their trends with composition are unchecked. In crystalline ZnO, r²SCAN makes H on an O site a shallow donor, as is observed. Five of hydrogen's harmonic wavenumbers in crystalline ZnO and In₂O₃ were 5.3% from measured ones in r²SCAN (root mean square, with the stretches' anharmonicity taken out), which just misses our bar of 5%. This defect's two were 8% low and 5% high. HSE06's gap of amorphous InGaZnO₄ is 21% under measured ones, and DD-PBE0's and HISS's are 8 to 9% over."], "members": [{"member": "cell 1, site 95 (GaSn2)", "note": "Its trapped form is shallow in r²SCAN.", "r²SCAN": 0.75, "HSE06": 0.57, "DD-PBE0": 0.18, "HISS": 0.32, "HSE06, relaxed": 0.52}, {"member": "cell 2, site 65 (GaSn2)", "r²SCAN": 0.49, "HSE06": 0.41, "DD-PBE0": 0.03, "HISS": 0.29, "HSE06, relaxed": 0.35}, {"member": "cell 3, site 57 (Ga2Sn)", "r²SCAN": 0.62, "HSE06": 0.42, "DD-PBE0": 0.0, "HISS": 0.07, "HSE06, relaxed": 0.36}, {"member": "cell 4, site 135 (Ga3)", "r²SCAN": 0.7, "HSE06": 0.55, "DD-PBE0": 0.14, "HISS": 0.25, "HSE06, relaxed": 0.45}, {"member": "cell 5, site 130 (GaSn2)", "r²SCAN": 0.33, "HSE06": 0.0, "DD-PBE0": -0.44, "HISS": -0.46, "HSE06, relaxed": -0.06}, {"member": "cell 6, site 150 (Ga2Sn)", "note": "Its trapped form is shallow in r²SCAN.", "r²SCAN": 0.64, "HSE06": 0.39, "DD-PBE0": -0.02, "HISS": 0.03, "HSE06, relaxed": 0.35}], "agreement": {"margin": 0.05, "all methods": {"on_each_member's_sign": {"agree": 2, "disagree": 1, "too_close_to_tell": 3}, "on_each_pair's_order": {"agree": 9, "disagree": 2, "too_close_to_tell": 4}}, "HSE06 against r²SCAN": {"on_each_member's_sign": {"agree": 5, "disagree": 0, "too_close_to_tell": 1}, "on_each_pair's_order": {"agree": 11, "disagree": 0, "too_close_to_tell": 4}, "mean_difference": -0.198, "mean_absolute_difference_as_percent_of_the_mean_size": 33.7, "mean_absolute_difference_in_changes_between_members_as_percent_of_their_mean_size": 57.1}, "DD-PBE0 against r²SCAN": {"on_each_member's_sign": {"agree": 2, "disagree": 1, "too_close_to_tell": 3}, "on_each_pair's_order": {"agree": 11, "disagree": 0, "too_close_to_tell": 4}, "mean_difference": -0.607, "mean_absolute_difference_as_percent_of_the_mean_size": 103.1, "mean_absolute_difference_in_changes_between_members_as_percent_of_their_mean_size": 69.1}, "HISS against r²SCAN": {"on_each_member's_sign": {"agree": 4, "disagree": 1, "too_close_to_tell": 1}, "on_each_pair's_order": {"agree": 9, "disagree": 2, "too_close_to_tell": 4}, "mean_difference": -0.505, "mean_absolute_difference_as_percent_of_the_mean_size": 85.8, "mean_absolute_difference_in_changes_between_members_as_percent_of_their_mean_size": 130.5}, "HSE06, relaxed against r²SCAN": {"on_each_member's_sign": {"agree": 5, "disagree": 1}, "on_each_pair's_order": {"agree": 11, "disagree": 0, "too_close_to_tell": 4}, "mean_difference": -0.26, "mean_absolute_difference_as_percent_of_the_mean_size": 44.2, "mean_absolute_difference_in_changes_between_members_as_percent_of_their_mean_size": 52.4}}}, {"quantity": "the level (+1/−1) from the conduction edge once each charge has made the most downhill of its lowest few hops, if any, in eV", "methods_and_checks": ["Plane-wave PAW DFT, in periodic amorphous cells of 52 to 72 metal atoms that a learned potential quenched and r²SCAN relaxed. r²SCAN found the structures, and the hybrids are single points there. DD-PBE0 has 1/ε∞ of exact exchange, and HISS is a double range-separated hybrid. \"HSE06, relaxed\" is no single point, but has each structure converged again in HSE06. At each charge DFT relaxed starting structures about the site, and for a full shell that stayed there a learned potential proposed more. The lowest form at the site was taken, which needn't be the lowest in the cell. Where hops were searched, it then settled, step by step, into any lower minimum that it reaches with its electrons kept, either over less than 0.2 eV or, if that minimum is no hop away, by a way no higher than its lowest hop. Values are for the settled form unless they say otherwise. Only forms with the H on metal were searched, and a hydroxyl beside trapped electrons may lie lower, as one did by 1.1 eV in r²SCAN in a cell of amorphous SnO₂. Further electrons count as the defect's if a metal within 4.2 Å of the H has a good share of them, so their trap may be a new bond beside it. Some starts at −1 moved metals, an O or the H by 1 to 3 Å to make room for one, and how fast such a form arises is unknown. The learned potential followed up only the first round of those starts, and only where that gave a new or lower form. A formation energy has the Fermi level at the conduction edge, counts O from ½O₂ and H from ½H₂ at rest, and has Kumagai and Oba's correction for a charge's images. A level (q/q′) is the Fermi level at which those charges tie. Levels are counted from the same method's conduction edge in the perfect cell, with its atoms at rest, so a negative one is in the gap and a positive one in the band. A site that has no such form, as one that traps nothing, has no value. A random sample of defects was repeated, across some tens of amorphous oxides of In or Sn with various other cations. From each method's conduction edge, 136 levels lay on average 0.53 eV higher in r²SCAN than in the RPA with G₀W₀'s edge, and 0.38 higher in HSE06 (20 and 14% of G₀W₀'s gap). DD-PBE0's and HISS's differed from the RPA's by 2 and 4% of it (root mean squares), though their gaps are 19 and 23% wider. None of those was a one-electron level, or that of a hydroxyl's own search. Shallow forms may ionise in a larger cell. Nothing that this method gives for defects in this film has been checked against measurements. Against six measured amorphous oxides with Sn or Mg, HSE06's gaps were on average 31% too narrow, and HISS's and DD-PBE0's 12 and 15% off (root mean squares). What follows is of the same method in oxides of In, Ga and Zn alone. We found no measured thermodynamic level or formation energy of this defect in an amorphous film, so those and their trends with composition are unchecked. In crystalline ZnO, r²SCAN makes H on an O site a shallow donor, as is observed. Five of hydrogen's harmonic wavenumbers in crystalline ZnO and In₂O₃ were 5.3% from measured ones in r²SCAN (root mean square, with the stretches' anharmonicity taken out), which just misses our bar of 5%. This defect's two were 8% low and 5% high. HSE06's gap of amorphous InGaZnO₄ is 21% under measured ones, and DD-PBE0's and HISS's are 8 to 9% over."], "members": [{"member": "cell 1, site 95 (GaSn2)", "note": "Its trapped form is shallow in r²SCAN.", "r²SCAN": 1.47, "HSE06": 1.39, "DD-PBE0": 1.01, "HISS": 1.18, "HSE06, relaxed": 1.34}, {"member": "cell 2, site 65 (GaSn2)", "r²SCAN": 0.49, "HSE06": 0.41, "DD-PBE0": 0.03, "HISS": 0.29, "HSE06, relaxed": 0.35}, {"member": "cell 3, site 57 (Ga2Sn)", "r²SCAN": 0.66, "HSE06": 0.55, "DD-PBE0": 0.15, "HISS": 0.25, "HSE06, relaxed": 0.51}, {"member": "cell 4, site 135 (Ga3)", "r²SCAN": 0.7, "HSE06": 0.55, "DD-PBE0": 0.14, "HISS": 0.25, "HSE06, relaxed": 0.45}, {"member": "cell 5, site 130 (GaSn2)", "r²SCAN": 0.43, "HSE06": 0.13, "DD-PBE0": -0.33, "HISS": -0.43, "HSE06, relaxed": 0.07}, {"member": "cell 6, site 150 (Ga2Sn)", "note": "Its trapped form is shallow in r²SCAN.", "r²SCAN": 0.64, "HSE06": 0.39, "DD-PBE0": -0.02, "HISS": 0.03, "HSE06, relaxed": 0.35}], "agreement": {"margin": 0.05, "all methods": {"on_each_member's_sign": {"agree": 3, "disagree": 1, "too_close_to_tell": 2}, "on_each_pair's_order": {"agree": 10, "disagree": 1, "too_close_to_tell": 4}}, "HSE06 against r²SCAN": {"on_each_member's_sign": {"agree": 6, "disagree": 0}, "on_each_pair's_order": {"agree": 12, "disagree": 0, "too_close_to_tell": 3}, "mean_difference": -0.162, "mean_absolute_difference_as_percent_of_the_mean_size": 22.1, "mean_absolute_difference_in_changes_between_members_as_percent_of_their_mean_size": 28.2}, "DD-PBE0 against r²SCAN": {"on_each_member's_sign": {"agree": 3, "disagree": 1, "too_close_to_tell": 2}, "on_each_pair's_order": {"agree": 12, "disagree": 0, "too_close_to_tell": 3}, "mean_difference": -0.568, "mean_absolute_difference_as_percent_of_the_mean_size": 77.7, "mean_absolute_difference_in_changes_between_members_as_percent_of_their_mean_size": 36.8}, "HISS against r²SCAN": {"on_each_member's_sign": {"agree": 4, "disagree": 1, "too_close_to_tell": 1}, "on_each_pair's_order": {"agree": 10, "disagree": 1, "too_close_to_tell": 4}, "mean_difference": -0.47, "mean_absolute_difference_as_percent_of_the_mean_size": 64.2, "mean_absolute_difference_in_changes_between_members_as_percent_of_their_mean_size": 73.5}, "HSE06, relaxed against r²SCAN": {"on_each_member's_sign": {"agree": 6, "disagree": 0}, "on_each_pair's_order": {"agree": 12, "disagree": 0, "too_close_to_tell": 3}, "mean_difference": -0.22, "mean_absolute_difference_as_percent_of_the_mean_size": 30.1, "mean_absolute_difference_in_changes_between_members_as_percent_of_their_mean_size": 29.1}}}, {"quantity": "the formation energy at charge +1, in eV", "methods_and_checks": ["Plane-wave PAW DFT, in periodic amorphous cells of 52 to 72 metal atoms that a learned potential quenched and r²SCAN relaxed. r²SCAN found the structures, and the hybrids are single points there. DD-PBE0 has 1/ε∞ of exact exchange, and HISS is a double range-separated hybrid. \"HSE06, relaxed\" is no single point, but has each structure converged again in HSE06. At each charge DFT relaxed starting structures about the site, and for a full shell that stayed there a learned potential proposed more. The lowest form at the site was taken, which needn't be the lowest in the cell. Where hops were searched, it then settled, step by step, into any lower minimum that it reaches with its electrons kept, either over less than 0.2 eV or, if that minimum is no hop away, by a way no higher than its lowest hop. Values are for the settled form unless they say otherwise. Only forms with the H on metal were searched, and a hydroxyl beside trapped electrons may lie lower, as one did by 1.1 eV in r²SCAN in a cell of amorphous SnO₂. Further electrons count as the defect's if a metal within 4.2 Å of the H has a good share of them, so their trap may be a new bond beside it. Some starts at −1 moved metals, an O or the H by 1 to 3 Å to make room for one, and how fast such a form arises is unknown. The learned potential followed up only the first round of those starts, and only where that gave a new or lower form. A formation energy has the Fermi level at the conduction edge, counts O from ½O₂ and H from ½H₂ at rest, and has Kumagai and Oba's correction for a charge's images. A level (q/q′) is the Fermi level at which those charges tie. Levels are counted from the same method's conduction edge in the perfect cell, with its atoms at rest, so a negative one is in the gap and a positive one in the band. A site that has no such form, as one that traps nothing, has no value. A random sample of defects was repeated, across some tens of amorphous oxides of In or Sn with various other cations. From each method's conduction edge, 136 levels lay on average 0.53 eV higher in r²SCAN than in the RPA with G₀W₀'s edge, and 0.38 higher in HSE06 (20 and 14% of G₀W₀'s gap). DD-PBE0's and HISS's differed from the RPA's by 2 and 4% of it (root mean squares), though their gaps are 19 and 23% wider. None of those was a one-electron level, or that of a hydroxyl's own search. Shallow forms may ionise in a larger cell. Nothing that this method gives for defects in this film has been checked against measurements. Against six measured amorphous oxides with Sn or Mg, HSE06's gaps were on average 31% too narrow, and HISS's and DD-PBE0's 12 and 15% off (root mean squares). What follows is of the same method in oxides of In, Ga and Zn alone. We found no measured thermodynamic level or formation energy of this defect in an amorphous film, so those and their trends with composition are unchecked. In crystalline ZnO, r²SCAN makes H on an O site a shallow donor, as is observed. Five of hydrogen's harmonic wavenumbers in crystalline ZnO and In₂O₃ were 5.3% from measured ones in r²SCAN (root mean square, with the stretches' anharmonicity taken out), which just misses our bar of 5%. This defect's two were 8% low and 5% high. HSE06's gap of amorphous InGaZnO₄ is 21% under measured ones, and DD-PBE0's and HISS's are 8 to 9% over."], "members": [{"member": "cell 1, site 95 (GaSn2)", "r²SCAN": 2.84, "HSE06": 2.96, "DD-PBE0": 3.42, "HISS": 3.62, "HSE06, relaxed": 3.0}, {"member": "cell 2, site 65 (GaSn2)", "r²SCAN": 3.79, "HSE06": 3.77, "DD-PBE0": 4.22, "HISS": 4.39, "HSE06, relaxed": 3.82}, {"member": "cell 3, site 57 (Ga2Sn)", "r²SCAN": 2.84, "HSE06": 2.91, "DD-PBE0": 3.39, "HISS": 3.63, "HSE06, relaxed": 2.96}, {"member": "cell 4, site 135 (Ga3)", "r²SCAN": 3.13, "HSE06": 3.12, "DD-PBE0": 3.55, "HISS": 3.67, "HSE06, relaxed": 3.25}, {"member": "cell 5, site 130 (GaSn2)", "r²SCAN": 3.52, "HSE06": 3.52, "DD-PBE0": 3.96, "HISS": 4.09, "HSE06, relaxed": 3.58}, {"member": "cell 6, site 150 (Ga2Sn)", "r²SCAN": 3.23, "HSE06": 3.26, "DD-PBE0": 3.72, "HISS": 3.94, "HSE06, relaxed": 3.3}], "agreement": {"margin": 0.05, "all methods": {"on_each_member's_sign": {"agree": 6, "disagree": 0}, "on_each_pair's_order": {"agree": 11, "disagree": 0, "too_close_to_tell": 4}}, "HSE06 against r²SCAN": {"on_each_member's_sign": {"agree": 6, "disagree": 0}, "on_each_pair's_order": {"agree": 14, "disagree": 0, "too_close_to_tell": 1}, "mean_difference": 0.0317, "mean_absolute_difference_as_percent_of_the_mean_size": 1.3, "mean_absolute_difference_in_changes_between_members_as_percent_of_their_mean_size": 14.1}, "DD-PBE0 against r²SCAN": {"on_each_member's_sign": {"agree": 6, "disagree": 0}, "on_each_pair's_order": {"agree": 14, "disagree": 0, "too_close_to_tell": 1}, "mean_difference": 0.485, "mean_absolute_difference_as_percent_of_the_mean_size": 15.0, "mean_absolute_difference_in_changes_between_members_as_percent_of_their_mean_size": 17.6}, "HISS against r²SCAN": {"on_each_member's_sign": {"agree": 6, "disagree": 0}, "on_each_pair's_order": {"agree": 12, "disagree": 0, "too_close_to_tell": 3}, "mean_difference": 0.665, "mean_absolute_difference_as_percent_of_the_mean_size": 20.6, "mean_absolute_difference_in_changes_between_members_as_percent_of_their_mean_size": 28.9}, "HSE06, relaxed against r²SCAN": {"on_each_member's_sign": {"agree": 6, "disagree": 0}, "on_each_pair's_order": {"agree": 13, "disagree": 0, "too_close_to_tell": 2}, "mean_difference": 0.0933, "mean_absolute_difference_as_percent_of_the_mean_size": 2.9, "mean_absolute_difference_in_changes_between_members_as_percent_of_their_mean_size": 12.8}}}, {"quantity": "the formation energy at charge −1, in eV", "methods_and_checks": ["Plane-wave PAW DFT, in periodic amorphous cells of 52 to 72 metal atoms that a learned potential quenched and r²SCAN relaxed. r²SCAN found the structures, and the hybrids are single points there. DD-PBE0 has 1/ε∞ of exact exchange, and HISS is a double range-separated hybrid. \"HSE06, relaxed\" is no single point, but has each structure converged again in HSE06. At each charge DFT relaxed starting structures about the site, and for a full shell that stayed there a learned potential proposed more. The lowest form at the site was taken, which needn't be the lowest in the cell. Where hops were searched, it then settled, step by step, into any lower minimum that it reaches with its electrons kept, either over less than 0.2 eV or, if that minimum is no hop away, by a way no higher than its lowest hop. Values are for the settled form unless they say otherwise. Only forms with the H on metal were searched, and a hydroxyl beside trapped electrons may lie lower, as one did by 1.1 eV in r²SCAN in a cell of amorphous SnO₂. Further electrons count as the defect's if a metal within 4.2 Å of the H has a good share of them, so their trap may be a new bond beside it. Some starts at −1 moved metals, an O or the H by 1 to 3 Å to make room for one, and how fast such a form arises is unknown. The learned potential followed up only the first round of those starts, and only where that gave a new or lower form. A formation energy has the Fermi level at the conduction edge, counts O from ½O₂ and H from ½H₂ at rest, and has Kumagai and Oba's correction for a charge's images. A level (q/q′) is the Fermi level at which those charges tie. Levels are counted from the same method's conduction edge in the perfect cell, with its atoms at rest, so a negative one is in the gap and a positive one in the band. A site that has no such form, as one that traps nothing, has no value. A random sample of defects was repeated, across some tens of amorphous oxides of In or Sn with various other cations. From each method's conduction edge, 136 levels lay on average 0.53 eV higher in r²SCAN than in the RPA with G₀W₀'s edge, and 0.38 higher in HSE06 (20 and 14% of G₀W₀'s gap). DD-PBE0's and HISS's differed from the RPA's by 2 and 4% of it (root mean squares), though their gaps are 19 and 23% wider. None of those was a one-electron level, or that of a hydroxyl's own search. Shallow forms may ionise in a larger cell. Nothing that this method gives for defects in this film has been checked against measurements. Against six measured amorphous oxides with Sn or Mg, HSE06's gaps were on average 31% too narrow, and HISS's and DD-PBE0's 12 and 15% off (root mean squares). What follows is of the same method in oxides of In, Ga and Zn alone. We found no measured thermodynamic level or formation energy of this defect in an amorphous film, so those and their trends with composition are unchecked. In crystalline ZnO, r²SCAN makes H on an O site a shallow donor, as is observed. Five of hydrogen's harmonic wavenumbers in crystalline ZnO and In₂O₃ were 5.3% from measured ones in r²SCAN (root mean square, with the stretches' anharmonicity taken out), which just misses our bar of 5%. This defect's two were 8% low and 5% high. HSE06's gap of amorphous InGaZnO₄ is 21% under measured ones, and DD-PBE0's and HISS's are 8 to 9% over."], "members": [{"member": "cell 1, site 95 (GaSn2)", "note": "Its trapped form is shallow in r²SCAN.", "r²SCAN": 4.34, "HSE06": 4.1, "DD-PBE0": 3.78, "HISS": 4.26, "HSE06, relaxed": 4.04}, {"member": "cell 2, site 65 (GaSn2)", "r²SCAN": 4.77, "HSE06": 4.59, "DD-PBE0": 4.29, "HISS": 4.97, "HSE06, relaxed": 4.52}, {"member": "cell 3, site 57 (Ga2Sn)", "r²SCAN": 4.08, "HSE06": 3.75, "DD-PBE0": 3.39, "HISS": 3.77, "HSE06, relaxed": 3.69}, {"member": "cell 4, site 135 (Ga3)", "r²SCAN": 4.52, "HSE06": 4.21, "DD-PBE0": 3.84, "HISS": 4.17, "HSE06, relaxed": 4.14}, {"member": "cell 5, site 130 (GaSn2)", "r²SCAN": 4.18, "HSE06": 3.53, "DD-PBE0": 3.09, "HISS": 3.17, "HSE06, relaxed": 3.47}, {"member": "cell 6, site 150 (Ga2Sn)", "note": "Its trapped form is shallow in r²SCAN.", "r²SCAN": 4.51, "HSE06": 4.05, "DD-PBE0": 3.68, "HISS": 4.01, "HSE06, relaxed": 4.0}], "agreement": {"margin": 0.05, "all methods": {"on_each_member's_sign": {"agree": 6, "disagree": 0}, "on_each_pair's_order": {"agree": 11, "disagree": 3, "too_close_to_tell": 1}}, "HSE06 against r²SCAN": {"on_each_member's_sign": {"agree": 6, "disagree": 0}, "on_each_pair's_order": {"agree": 12, "disagree": 1, "too_close_to_tell": 2}, "mean_difference": -0.362, "mean_absolute_difference_as_percent_of_the_mean_size": 8.2, "mean_absolute_difference_in_changes_between_members_as_percent_of_their_mean_size": 65.3}, "DD-PBE0 against r²SCAN": {"on_each_member's_sign": {"agree": 6, "disagree": 0}, "on_each_pair's_order": {"agree": 12, "disagree": 2, "too_close_to_tell": 1}, "mean_difference": -0.722, "mean_absolute_difference_as_percent_of_the_mean_size": 16.4, "mean_absolute_difference_in_changes_between_members_as_percent_of_their_mean_size": 83.4}, "HISS against r²SCAN": {"on_each_member's_sign": {"agree": 6, "disagree": 0}, "on_each_pair's_order": {"agree": 11, "disagree": 3, "too_close_to_tell": 1}, "mean_difference": -0.342, "mean_absolute_difference_as_percent_of_the_mean_size": 9.3, "mean_absolute_difference_in_changes_between_members_as_percent_of_their_mean_size": 158.4}, "HSE06, relaxed against r²SCAN": {"on_each_member's_sign": {"agree": 6, "disagree": 0}, "on_each_pair's_order": {"agree": 12, "disagree": 1, "too_close_to_tell": 2}, "mean_difference": -0.423, "mean_absolute_difference_as_percent_of_the_mean_size": 9.6, "mean_absolute_difference_in_changes_between_members_as_percent_of_their_mean_size": 63.4}}}, {"quantity": "the energy of filling the same site's vacancy from H₂, from charge 0 to +1, for each H and with electrons at the conduction edge, in eV", "methods_and_checks": ["Plane-wave PAW DFT, in periodic amorphous cells of 52 to 72 metal atoms that a learned potential quenched and r²SCAN relaxed. r²SCAN found the structures, and the hybrids are single points there. DD-PBE0 has 1/ε∞ of exact exchange, and HISS is a double range-separated hybrid. \"HSE06, relaxed\" is no single point, but has each structure converged again in HSE06. At each charge DFT relaxed starting structures about the site, and for a full shell that stayed there a learned potential proposed more. The lowest form at the site was taken, which needn't be the lowest in the cell. Where hops were searched, it then settled, step by step, into any lower minimum that it reaches with its electrons kept, either over less than 0.2 eV or, if that minimum is no hop away, by a way no higher than its lowest hop. Values are for the settled form unless they say otherwise. Only forms with the H on metal were searched, and a hydroxyl beside trapped electrons may lie lower, as one did by 1.1 eV in r²SCAN in a cell of amorphous SnO₂. Further electrons count as the defect's if a metal within 4.2 Å of the H has a good share of them, so their trap may be a new bond beside it. Some starts at −1 moved metals, an O or the H by 1 to 3 Å to make room for one, and how fast such a form arises is unknown. The learned potential followed up only the first round of those starts, and only where that gave a new or lower form. A formation energy has the Fermi level at the conduction edge, counts O from ½O₂ and H from ½H₂ at rest, and has Kumagai and Oba's correction for a charge's images. A level (q/q′) is the Fermi level at which those charges tie. Levels are counted from the same method's conduction edge in the perfect cell, with its atoms at rest, so a negative one is in the gap and a positive one in the band. A site that has no such form, as one that traps nothing, has no value. A random sample of defects was repeated, across some tens of amorphous oxides of In or Sn with various other cations. From each method's conduction edge, 136 levels lay on average 0.53 eV higher in r²SCAN than in the RPA with G₀W₀'s edge, and 0.38 higher in HSE06 (20 and 14% of G₀W₀'s gap). DD-PBE0's and HISS's differed from the RPA's by 2 and 4% of it (root mean squares), though their gaps are 19 and 23% wider. None of those was a one-electron level, or that of a hydroxyl's own search. Shallow forms may ionise in a larger cell. Nothing that this method gives for defects in this film has been checked against measurements. Against six measured amorphous oxides with Sn or Mg, HSE06's gaps were on average 31% too narrow, and HISS's and DD-PBE0's 12 and 15% off (root mean squares). What follows is of the same method in oxides of In, Ga and Zn alone. We found no measured thermodynamic level or formation energy of this defect in an amorphous film, so those and their trends with composition are unchecked. In crystalline ZnO, r²SCAN makes H on an O site a shallow donor, as is observed. Five of hydrogen's harmonic wavenumbers in crystalline ZnO and In₂O₃ were 5.3% from measured ones in r²SCAN (root mean square, with the stretches' anharmonicity taken out), which just misses our bar of 5%. This defect's two were 8% low and 5% high. HSE06's gap of amorphous InGaZnO₄ is 21% under measured ones, and DD-PBE0's and HISS's are 8 to 9% over."], "members": [{"member": "cell 1, site 95 (GaSn2)", "r²SCAN": 0.33, "HSE06": 0.62, "DD-PBE0": 1.03, "HISS": 0.95, "HSE06, relaxed": 0.67}, {"member": "cell 2, site 65 (GaSn2)", "r²SCAN": -0.28, "HSE06": 0.02, "DD-PBE0": 0.43, "HISS": 0.34, "HSE06, relaxed": 0.08}, {"member": "cell 3, site 57 (Ga2Sn)", "r²SCAN": -0.8, "HSE06": -0.58, "DD-PBE0": -0.17, "HISS": -0.3, "HSE06, relaxed": -0.53}, {"member": "cell 4, site 135 (Ga3)", "r²SCAN": -0.58, "HSE06": -0.33, "DD-PBE0": 0.08, "HISS": -0.01, "HSE06, relaxed": -0.22}, {"member": "cell 5, site 130 (GaSn2)", "r²SCAN": -0.27, "HSE06": -0.07, "DD-PBE0": 0.31, "HISS": 0.11, "HSE06, relaxed": 0.03}, {"member": "cell 6, site 150 (Ga2Sn)", "r²SCAN": -1.17, "HSE06": -0.99, "DD-PBE0": -0.63, "HISS": -0.86, "HSE06, relaxed": -0.94}], "agreement": {"margin": 0.05, "all methods": {"on_each_member's_sign": {"agree": 3, "disagree": 3}, "on_each_pair's_order": {"agree": 14, "disagree": 0, "too_close_to_tell": 1}}, "HSE06 against r²SCAN": {"on_each_member's_sign": {"agree": 5, "disagree": 0, "too_close_to_tell": 1}, "on_each_pair's_order": {"agree": 14, "disagree": 0, "too_close_to_tell": 1}, "mean_difference": 0.24, "mean_absolute_difference_as_percent_of_the_mean_size": 42.0, "mean_absolute_difference_in_changes_between_members_as_percent_of_their_mean_size": 9.6}, "DD-PBE0 against r²SCAN": {"on_each_member's_sign": {"agree": 3, "disagree": 3}, "on_each_pair's_order": {"agree": 14, "disagree": 0, "too_close_to_tell": 1}, "mean_difference": 0.637, "mean_absolute_difference_as_percent_of_the_mean_size": 111.4, "mean_absolute_difference_in_changes_between_members_as_percent_of_their_mean_size": 13.2}, "HISS against r²SCAN": {"on_each_member's_sign": {"agree": 3, "disagree": 2, "too_close_to_tell": 1}, "on_each_pair's_order": {"agree": 14, "disagree": 0, "too_close_to_tell": 1}, "mean_difference": 0.5, "mean_absolute_difference_as_percent_of_the_mean_size": 87.5, "mean_absolute_difference_in_changes_between_members_as_percent_of_their_mean_size": 24.9}, "HSE06, relaxed against r²SCAN": {"on_each_member's_sign": {"agree": 4, "disagree": 1, "too_close_to_tell": 1}, "on_each_pair's_order": {"agree": 14, "disagree": 0, "too_close_to_tell": 1}, "mean_difference": 0.31, "mean_absolute_difference_as_percent_of_the_mean_size": 54.2, "mean_absolute_difference_in_changes_between_members_as_percent_of_their_mean_size": 10.2}}}, {"quantity": "the energy of filling the same site's vacancy from H₂, from charge +2 to +1, for each H and with electrons at the conduction edge, in eV", "methods_and_checks": ["Plane-wave PAW DFT, in periodic amorphous cells of 52 to 72 metal atoms that a learned potential quenched and r²SCAN relaxed. r²SCAN found the structures, and the hybrids are single points there. DD-PBE0 has 1/ε∞ of exact exchange, and HISS is a double range-separated hybrid. \"HSE06, relaxed\" is no single point, but has each structure converged again in HSE06. At each charge DFT relaxed starting structures about the site, and for a full shell that stayed there a learned potential proposed more. The lowest form at the site was taken, which needn't be the lowest in the cell. Where hops were searched, it then settled, step by step, into any lower minimum that it reaches with its electrons kept, either over less than 0.2 eV or, if that minimum is no hop away, by a way no higher than its lowest hop. Values are for the settled form unless they say otherwise. Only forms with the H on metal were searched, and a hydroxyl beside trapped electrons may lie lower, as one did by 1.1 eV in r²SCAN in a cell of amorphous SnO₂. Further electrons count as the defect's if a metal within 4.2 Å of the H has a good share of them, so their trap may be a new bond beside it. Some starts at −1 moved metals, an O or the H by 1 to 3 Å to make room for one, and how fast such a form arises is unknown. The learned potential followed up only the first round of those starts, and only where that gave a new or lower form. A formation energy has the Fermi level at the conduction edge, counts O from ½O₂ and H from ½H₂ at rest, and has Kumagai and Oba's correction for a charge's images. A level (q/q′) is the Fermi level at which those charges tie. Levels are counted from the same method's conduction edge in the perfect cell, with its atoms at rest, so a negative one is in the gap and a positive one in the band. A site that has no such form, as one that traps nothing, has no value. A random sample of defects was repeated, across some tens of amorphous oxides of In or Sn with various other cations. From each method's conduction edge, 136 levels lay on average 0.53 eV higher in r²SCAN than in the RPA with G₀W₀'s edge, and 0.38 higher in HSE06 (20 and 14% of G₀W₀'s gap). DD-PBE0's and HISS's differed from the RPA's by 2 and 4% of it (root mean squares), though their gaps are 19 and 23% wider. None of those was a one-electron level, or that of a hydroxyl's own search. Shallow forms may ionise in a larger cell. Nothing that this method gives for defects in this film has been checked against measurements. Against six measured amorphous oxides with Sn or Mg, HSE06's gaps were on average 31% too narrow, and HISS's and DD-PBE0's 12 and 15% off (root mean squares). What follows is of the same method in oxides of In, Ga and Zn alone. We found no measured thermodynamic level or formation energy of this defect in an amorphous film, so those and their trends with composition are unchecked. In crystalline ZnO, r²SCAN makes H on an O site a shallow donor, as is observed. Five of hydrogen's harmonic wavenumbers in crystalline ZnO and In₂O₃ were 5.3% from measured ones in r²SCAN (root mean square, with the stretches' anharmonicity taken out), which just misses our bar of 5%. This defect's two were 8% low and 5% high. HSE06's gap of amorphous InGaZnO₄ is 21% under measured ones, and DD-PBE0's and HISS's are 8 to 9% over."], "members": [{"member": "cell 1, site 95 (GaSn2)", "r²SCAN": -1.49, "HSE06": -1.64, "DD-PBE0": -2.08, "HISS": -2.15, "HSE06, relaxed": -1.69}, {"member": "cell 2, site 65 (GaSn2)", "r²SCAN": 0.03, "HSE06": 0.0, "DD-PBE0": -0.44, "HISS": -0.38, "HSE06, relaxed": -0.01}, {"member": "cell 3, site 57 (Ga2Sn)", "r²SCAN": 0.13, "HSE06": 0.05, "DD-PBE0": -0.37, "HISS": -0.35, "HSE06, relaxed": 0.0}, {"member": "cell 4, site 135 (Ga3)", "r²SCAN": -0.31, "HSE06": -0.51, "DD-PBE0": -1.0, "HISS": -1.23, "HSE06, relaxed": -0.59}, {"member": "cell 5, site 130 (GaSn2)", "r²SCAN": -0.72, "HSE06": -0.76, "DD-PBE0": -1.16, "HISS": -1.05, "HSE06, relaxed": -0.81}, {"member": "cell 6, site 150 (Ga2Sn)", "r²SCAN": 0.13, "HSE06": -0.03, "DD-PBE0": -0.46, "HISS": -0.43, "HSE06, relaxed": -0.08}], "agreement": {"margin": 0.05, "all methods": {"on_each_member's_sign": {"agree": 3, "disagree": 2, "too_close_to_tell": 1}, "on_each_pair's_order": {"agree": 11, "disagree": 2, "too_close_to_tell": 2}}, "HSE06 against r²SCAN": {"on_each_member's_sign": {"agree": 3, "disagree": 0, "too_close_to_tell": 3}, "on_each_pair's_order": {"agree": 12, "disagree": 0, "too_close_to_tell": 3}, "mean_difference": -0.11, "mean_absolute_difference_as_percent_of_the_mean_size": 23.5, "mean_absolute_difference_in_changes_between_members_as_percent_of_their_mean_size": 11.6}, "DD-PBE0 against r²SCAN": {"on_each_member's_sign": {"agree": 3, "disagree": 2, "too_close_to_tell": 1}, "on_each_pair's_order": {"agree": 13, "disagree": 0, "too_close_to_tell": 2}, "mean_difference": -0.547, "mean_absolute_difference_as_percent_of_the_mean_size": 116.7, "mean_absolute_difference_in_changes_between_members_as_percent_of_their_mean_size": 15.5}, "HISS against r²SCAN": {"on_each_member's_sign": {"agree": 3, "disagree": 2, "too_close_to_tell": 1}, "on_each_pair's_order": {"agree": 11, "disagree": 1, "too_close_to_tell": 3}, "mean_difference": -0.56, "mean_absolute_difference_as_percent_of_the_mean_size": 119.6, "mean_absolute_difference_in_changes_between_members_as_percent_of_their_mean_size": 34.4}, "HSE06, relaxed against r²SCAN": {"on_each_member's_sign": {"agree": 3, "disagree": 1, "too_close_to_tell": 2}, "on_each_pair's_order": {"agree": 12, "disagree": 1, "too_close_to_tell": 2}, "mean_difference": -0.158, "mean_absolute_difference_as_percent_of_the_mean_size": 33.8, "mean_absolute_difference_in_changes_between_members_as_percent_of_their_mean_size": 14.8}}}, {"quantity": "the barrier of the lowest hop found at charge +1 (from H on metal to a hydroxyl), in eV", "methods_and_checks": ["Plane-wave PAW DFT, in periodic amorphous cells of 52 to 72 metal atoms that a learned potential quenched and r²SCAN relaxed. r²SCAN found the structures, and the hybrids are single points there. DD-PBE0 has 1/ε∞ of exact exchange, and HISS is a double range-separated hybrid. \"HSE06, relaxed\" is no single point, but has each structure converged again in HSE06. At each charge DFT relaxed starting structures about the site, and for a full shell that stayed there a learned potential proposed more. The lowest form at the site was taken, which needn't be the lowest in the cell. Where hops were searched, it then settled, step by step, into any lower minimum that it reaches with its electrons kept, either over less than 0.2 eV or, if that minimum is no hop away, by a way no higher than its lowest hop. Values are for the settled form unless they say otherwise. Only forms with the H on metal were searched, and a hydroxyl beside trapped electrons may lie lower, as one did by 1.1 eV in r²SCAN in a cell of amorphous SnO₂. Further electrons count as the defect's if a metal within 4.2 Å of the H has a good share of them, so their trap may be a new bond beside it. Some starts at −1 moved metals, an O or the H by 1 to 3 Å to make room for one, and how fast such a form arises is unknown. The learned potential followed up only the first round of those starts, and only where that gave a new or lower form. A hop moves an O or H by over 1.5 Å to another site, or changes what an H is bonded to. It keeps any trapped electrons at every minimum and saddle on its way, and in r²SCAN has a barrier back of at least 0.15 eV. Its barrier is r²SCAN's highest saddle over the start, with no zero-point energy or correction for images. Where it has several, those within 0.1 eV of that one were tested too, and some lower ones, as where its prefactor is large. Its rate adds the waiting time over any of them that lengthens the wait by a quarter or more in some method. An untested one may still be the slowest. A rate is along that one way, and counts no time in any minimum but the start. A hop's end may fall further. A single hop may be undone, so these aren't the activation energies of diffusion. A hop is a site's lowest of its sort in r²SCAN, even where the defect would sooner ionise. A site has no value where none of that sort was converged, and may have none where its search suggests a lower one, so those that have one needn't be typical. Nor has it one in a method in which the hop is shallow, with a filled level at its start or a counted saddle over the conduction edge or within 0.3 eV of it. A random sample of defects was repeated, across some tens of amorphous oxides of In or Sn with various other cations. Against the RPA at the same structures, 227 barriers differed by 14% of their mean in r²SCAN, 8% in HSE06, 7% in DD-PBE0 and 18% in HISS (root mean squares). On average r²SCAN's were 7% lower, and HISS's 7% higher. The following tests are of the same methods in amorphous In–Ga–Zn oxides, and not in this film. Converged again in cells eight times as large, in r²SCAN at the lower cutoff, 61 barriers moved by 0.10 eV (root mean square; 12% of their mean), and most where the defect rearranges the film widely. Nine more had saddles whose filled level lay over r²SCAN's conduction edge or within 0.3 eV of it, and at least four of those ionised. Even with their electrons kept at the defect, the nine fell by 25% on average (17% in HSE06 at those structures), and two by over 75%. Nothing that this method gives for defects in this film has been checked against measurements. Against six measured amorphous oxides with Sn or Mg, HSE06's gaps were on average 31% too narrow, and HISS's and DD-PBE0's 12 and 15% off (root mean squares). What follows is of the same method in oxides of In, Ga and Zn alone. We found no measured barrier or rate that is known to be this defect's, so these values are unchecked. Models of films' anneals and transistors' drift that were built on like calculations have missed their tests against measurements."], "members": [{"member": "cell 1, site 95 (GaSn2)", "r²SCAN": 1.03, "HSE06": 1.04, "DD-PBE0": 1.07, "HISS": 1.22, "HSE06, relaxed": 1.04}, {"member": "cell 2, site 65 (GaSn2)", "r²SCAN": 1.22, "HSE06": 1.32, "DD-PBE0": 1.38, "HISS": 1.7, "HSE06, relaxed": 1.3}, {"member": "cell 3, site 57 (Ga2Sn)", "r²SCAN": 1.04, "HSE06": 0.95, "DD-PBE0": 0.94, "HISS": 0.87, "HSE06, relaxed": 0.96}, {"member": "cell 4, site 135 (Ga3)", "r²SCAN": 1.36, "HSE06": 1.41, "DD-PBE0": 1.45, "HISS": 1.66, "HSE06, relaxed": 1.4}, {"member": "cell 5, site 130 (GaSn2)", "r²SCAN": 1.0, "HSE06": 1.01, "DD-PBE0": 1.06, "HISS": 1.21, "HSE06, relaxed": 0.96}], "agreement": {"margin": 0.05, "all methods": {"on_each_member's_sign": {"agree": 5, "disagree": 0}, "on_each_pair's_order": {"agree": 6, "disagree": 0, "too_close_to_tell": 4}}, "HSE06 against r²SCAN": {"on_each_member's_sign": {"agree": 5, "disagree": 0}, "on_each_pair's_order": {"agree": 7, "disagree": 0, "too_close_to_tell": 3}, "mean_difference": 0.016, "mean_absolute_difference_as_percent_of_the_mean_size": 4.6, "mean_absolute_difference_in_changes_between_members_as_percent_of_their_mean_size": 46.2}, "DD-PBE0 against r²SCAN": {"on_each_member's_sign": {"agree": 5, "disagree": 0}, "on_each_pair's_order": {"agree": 7, "disagree": 0, "too_close_to_tell": 3}, "mean_difference": 0.05, "mean_absolute_difference_as_percent_of_the_mean_size": 8.0, "mean_absolute_difference_in_changes_between_members_as_percent_of_their_mean_size": 62.6}, "HISS against r²SCAN": {"on_each_member's_sign": {"agree": 5, "disagree": 0}, "on_each_pair's_order": {"agree": 6, "disagree": 0, "too_close_to_tell": 4}, "mean_difference": 0.202, "mean_absolute_difference_as_percent_of_the_mean_size": 23.9, "mean_absolute_difference_in_changes_between_members_as_percent_of_their_mean_size": 154.9}, "HSE06, relaxed against r²SCAN": {"on_each_member's_sign": {"agree": 5, "disagree": 0}, "on_each_pair's_order": {"agree": 7, "disagree": 0, "too_close_to_tell": 3}, "mean_difference": 0.002, "mean_absolute_difference_as_percent_of_the_mean_size": 4.4, "mean_absolute_difference_in_changes_between_members_as_percent_of_their_mean_size": 44.0}}}, {"quantity": "the barrier of the lowest hop found at charge +1 (H moves among the metals), in eV", "methods_and_checks": ["Plane-wave PAW DFT, in periodic amorphous cells of 52 to 72 metal atoms that a learned potential quenched and r²SCAN relaxed. r²SCAN found the structures, and the hybrids are single points there. DD-PBE0 has 1/ε∞ of exact exchange, and HISS is a double range-separated hybrid. \"HSE06, relaxed\" is no single point, but has each structure converged again in HSE06. At each charge DFT relaxed starting structures about the site, and for a full shell that stayed there a learned potential proposed more. The lowest form at the site was taken, which needn't be the lowest in the cell. Where hops were searched, it then settled, step by step, into any lower minimum that it reaches with its electrons kept, either over less than 0.2 eV or, if that minimum is no hop away, by a way no higher than its lowest hop. Values are for the settled form unless they say otherwise. Only forms with the H on metal were searched, and a hydroxyl beside trapped electrons may lie lower, as one did by 1.1 eV in r²SCAN in a cell of amorphous SnO₂. Further electrons count as the defect's if a metal within 4.2 Å of the H has a good share of them, so their trap may be a new bond beside it. Some starts at −1 moved metals, an O or the H by 1 to 3 Å to make room for one, and how fast such a form arises is unknown. The learned potential followed up only the first round of those starts, and only where that gave a new or lower form. A hop moves an O or H by over 1.5 Å to another site, or changes what an H is bonded to. It keeps any trapped electrons at every minimum and saddle on its way, and in r²SCAN has a barrier back of at least 0.15 eV. Its barrier is r²SCAN's highest saddle over the start, with no zero-point energy or correction for images. Where it has several, those within 0.1 eV of that one were tested too, and some lower ones, as where its prefactor is large. Its rate adds the waiting time over any of them that lengthens the wait by a quarter or more in some method. An untested one may still be the slowest. A rate is along that one way, and counts no time in any minimum but the start. A hop's end may fall further. A single hop may be undone, so these aren't the activation energies of diffusion. A hop is a site's lowest of its sort in r²SCAN, even where the defect would sooner ionise. A site has no value where none of that sort was converged, and may have none where its search suggests a lower one, so those that have one needn't be typical. Nor has it one in a method in which the hop is shallow, with a filled level at its start or a counted saddle over the conduction edge or within 0.3 eV of it. A random sample of defects was repeated, across some tens of amorphous oxides of In or Sn with various other cations. Against the RPA at the same structures, 227 barriers differed by 14% of their mean in r²SCAN, 8% in HSE06, 7% in DD-PBE0 and 18% in HISS (root mean squares). On average r²SCAN's were 7% lower, and HISS's 7% higher. The following tests are of the same methods in amorphous In–Ga–Zn oxides, and not in this film. Converged again in cells eight times as large, in r²SCAN at the lower cutoff, 61 barriers moved by 0.10 eV (root mean square; 12% of their mean), and most where the defect rearranges the film widely. Nine more had saddles whose filled level lay over r²SCAN's conduction edge or within 0.3 eV of it, and at least four of those ionised. Even with their electrons kept at the defect, the nine fell by 25% on average (17% in HSE06 at those structures), and two by over 75%. Nothing that this method gives for defects in this film has been checked against measurements. Against six measured amorphous oxides with Sn or Mg, HSE06's gaps were on average 31% too narrow, and HISS's and DD-PBE0's 12 and 15% off (root mean squares). What follows is of the same method in oxides of In, Ga and Zn alone. We found no measured barrier or rate that is known to be this defect's, so these values are unchecked. Models of films' anneals and transistors' drift that were built on like calculations have missed their tests against measurements."], "members": [{"member": "cell 2, site 65 (GaSn2)", "r²SCAN": 1.94, "HSE06": 1.99, "DD-PBE0": 2.02, "HISS": 2.19, "HSE06, relaxed": 1.99}, {"member": "cell 3, site 57 (Ga2Sn)", "r²SCAN": 1.62, "HSE06": 1.57, "DD-PBE0": 1.57, "HISS": 1.6, "HSE06, relaxed": 1.56}, {"member": "cell 6, site 150 (Ga2Sn)", "note": "In r²SCAN it would probably ionise first.", "r²SCAN": 2.05, "HSE06": 2.18, "DD-PBE0": 2.22, "HISS": 2.42, "HSE06, relaxed": 2.19}], "agreement": {"margin": 0.05, "all methods": {"on_each_member's_sign": {"agree": 3, "disagree": 0}, "on_each_pair's_order": {"agree": 3, "disagree": 0}}, "HSE06 against r²SCAN": {"on_each_member's_sign": {"agree": 3, "disagree": 0}, "on_each_pair's_order": {"agree": 3, "disagree": 0}, "mean_difference": 0.0433, "mean_absolute_difference_as_percent_of_the_mean_size": 4.1, "mean_absolute_difference_in_changes_between_members_as_percent_of_their_mean_size": 41.9}, "DD-PBE0 against r²SCAN": {"on_each_member's_sign": {"agree": 3, "disagree": 0}, "on_each_pair's_order": {"agree": 3, "disagree": 0}, "mean_difference": 0.0667, "mean_absolute_difference_as_percent_of_the_mean_size": 5.3, "mean_absolute_difference_in_changes_between_members_as_percent_of_their_mean_size": 51.2}, "HISS against r²SCAN": {"on_each_member's_sign": {"agree": 3, "disagree": 0}, "on_each_pair's_order": {"agree": 3, "disagree": 0}, "mean_difference": 0.2, "mean_absolute_difference_as_percent_of_the_mean_size": 11.4, "mean_absolute_difference_in_changes_between_members_as_percent_of_their_mean_size": 90.7}, "HSE06, relaxed against r²SCAN": {"on_each_member's_sign": {"agree": 3, "disagree": 0}, "on_each_pair's_order": {"agree": 3, "disagree": 0}, "mean_difference": 0.0433, "mean_absolute_difference_as_percent_of_the_mean_size": 4.5, "mean_absolute_difference_in_changes_between_members_as_percent_of_their_mean_size": 46.5}}}]}